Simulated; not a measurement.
{"formula": "VAs", "space_group": "Cmcm", "property": "relaxed structure and formation energy", "method": {"name": "r²SCAN", "program": "dft", "known_error": "On magnetic metals in our tests, it missed measured formation enthalpies by 0.08 eV per atom and volumes by 2% on average. Its competing phases and elements may have used any of our builds. Put on one zero, their energies agreed within 0.13 meV per atom in nine of ten, but about one magnetic run in fifty ended in another state."}, "notes": ["A learned potential took the relaxation's first steps, and DFT finished it. No distortion of lower symmetry was looked for, except any that an order of spins or orbitals brings, so the crystal may be unstable against one.", "The hull is built from a list of measured and predicted phases of these elements, in the same method. Most of those were relaxed by a learned potential and then loosely by DFT, which in a few left the potential's cell as it was.", "In our tests the cohesive energies of 22 transition metals missed by 0.4 eV per atom on average, and a compound carries its elements' errors in proportion.", "The states at the Fermi level are averaged over about 0.1 eV.", "The formation energy is relative to bcc V and black As (not its usual form).", "A non-collinear magnetic order, of which none was calculated, may be lower.", "r²SCAN can give a metal moments that are too large, or that the real one lacks, and can choose the wrong order.", "r²SCAN's large moments on V made several metals' volumes over 5% too large in our tests."], "caution": "Some of these results are doubtful; see the notes after them.", "values": {"formation_energy_eV_per_atom": -0.658, "energy_above_hull_meV_per_atom": 0, "cohesive_energy_eV_per_atom": 4.43, "band_gap_eV": 0.0, "states_at_fermi_level_per_eV_per_atom": 0.29, "unenhanced_sommerfeld_coefficient_mJ_per_K2_per_mol_of_atoms": 0.69, "density_g_per_cm3": 6.39, "volume_Å3_per_atom": 16.36, "magnetic_order": "antiferromagnetic", "kind_of_order_is_decided_in_this_method": true, "net_moment_μB_per_formula_unit": 0.0, "dimensions_of_bonding": 3, "is_polar": false, "nearest_neighbours_Å": {"V–As": 2.53}, "neighbours": {"V": "6 As (4 at 2.53 and 2 at 2.56 Å) and 2 V at 3.09 Å [VAs₆ octahedron, angles 86 to 94°]", "As": "6 V (4 at 2.53 and 2 at 2.56 Å)"}, "lowest_mixture_of_other_formulas": [{"formula": "V4As3", "space_group": "C2/m", "share_of_atoms": 0.7, "formation_energy_eV_per_atom": -0.629, "structure_is_from": "the Materials Project"}, {"formula": "VAs2", "space_group": "C2/m", "share_of_atoms": 0.3, "formation_energy_eV_per_atom": -0.431, "structure_is_from": "the Materials Project"}], "energy_above_that_mixture_meV_per_atom": -88}, "measured": ["Measured on VAs (Pnma): band gap 0 eV (metallic, no gap).", "Measured on VAs (Pnma): density 6.28 g/cm³."], "structure": {"cell": {"a": 3.453, "b": 6.127, "c": 6.186}, "sites": [["V", "4a", 0, 0, 0], ["As", "4c", 0, 0.3328, 0.25]], "relaxed_in": "r²SCAN", "before_relaxation": {"source": "a calculated one from the Materials Project", "space_group": "Pnma", "cell": {"a": 5.843, "b": 3.362, "c": 6.188}, "sites": [["V", "4c", 0.0054, 0.25, 0.1811], ["As", "4c", 0.194, 0.25, 0.577]]}}, "notes_on_the_results": {"notes": ["The crystal's relaxation moved far from the starting structure.", "The crystal's relaxation began in space group Pnma with 8 atoms in the primitive cell, and ended within 0.03 Å of the higher symmetry of space group Cmcm.", "Through its 6 As, V shares faces with 2 V, edges with 6 V, and corners with 12 V (V–As–V 132 to 134°).", "Another structure of this formula, one built by analogy with a form of CrAs, in space group P6_3/mmc, is level with the crystal, and has nearly the same volume.", "It has no gap, as the valence and conduction bands overlap, by at least 0.60 eV."]}, "run_times": {"relaxation_and_ground_state": ["r²SCAN single point, 17 runs (8 atoms): from 9 s (400 k-points, light settings) to 32 s (350 k-points, spin-polarised, light settings) on 4 vCPUs, summing to 5.4 min.", "r²SCAN single point, 14 runs (spin-polarised): from 9 s (8 atoms, 360 k-points, light settings) to 21 s (16 atoms, 192 k-points, light settings) on 16 vCPUs, summing to 3.1 min.", "r²SCAN relaxation, 13 runs (spin-polarised): from 13 s (8 atoms, 320 k-points, 5 steps) to 66 s (16 atoms, 144 k-points, 8 steps) on 16 vCPUs, summing to 6.6 min.", "r²SCAN single point (8 atoms, 360 k-points, spin-polarised, light settings): 51 s on 16 vCPUs (AMD EPYC).", "r²SCAN single point with band energies, 4 runs (8 atoms, 648 k-points, spin-polarised): from 17 s (bands at 22 k-points) to 64 s (bands at 901 k-points) on 16 vCPUs (AMD EPYC), summing to 2.1 min.", "Together these used 3.7 vCPU-hours."]}}